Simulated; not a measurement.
{"formula": "K3AcNp2Te6", "space_group": "C2/m", "property": "magnetic ordering temperature, exchange couplings and magnons", "method": {"name": "r²SCAN linear response, with a classical Monte Carlo", "program": "The DFT code and UppASD 6.0.2", "known_error": "Our tests had too few crystals with such spins to give its error."}, "notes": ["These values belong to the calculated collinear order, which may well not be the real one, and another order would have others.", "The spins are turned slightly, with all the electrons free to relax, and the energy is mapped on E = −Σ J e·e over pairs of unit vectors, so a positive J favours parallel spins.", "The response is on a k-mesh of 64 points, with 132 empty bands and a smearing of 0.05 eV.", "The Curie–Weiss temperature is much rougher than an ordering temperature, and can have the wrong sign where couplings compete.", "With the same couplings, quantum spins S would have mean-field and Curie–Weiss temperatures (S + 1)/S times as large as these classical ones.", "The remaining notes are on the crystal's structure and ground state.", "A partly filled 5f shell has several states in r²SCAN, and a calculation can end in one that is up to 0.1 eV per atom above the lowest, with another gap and another ranking of the magnetic orders.", "The ground state's moments on neptunium are the spins alone, without the orbital moments that spin–orbit coupling brings. The real moments on neptunium, and their order, may be quite different, or they may vanish.", "Spin–orbit coupling, which is left out, splits the 5f bands of neptunium, and may change the band gap markedly.", "With moments on an open 5f shell, the gap in r²SCAN+rVV10 was typically one to two thirds of HSE06's in our tests, both without spin–orbit coupling, which may narrow them.", "r²SCAN+rVV10 can choose the wrong magnetic order, or give one to a crystal that really has none."], "caution": "Some of these results are doubtful; see the notes after them.", "values": {"curie_temperature_K": null}, "structure": {"cell": {"a": 8.074, "b": 14.015, "c": 8.537, "beta": 108.54}, "sites": [["K", "2a", 0, 0, 0], ["K", "4g", 0, 0.3368, 0], ["Ac", "2d", 0, 0.5, 0.5], ["Np", "4h", 0, 0.1673, 0.5], ["Te", "4i", 0.2271, 0, 0.7193], ["Te", "8j", 0.2465, 0.3275, 0.7207]], "relaxed_in": "r²SCAN+rVV10", "starting_structure": "a calculated one from the Alexandria database"}, "ground_state": {"method": "r²SCAN+rVV10", "program": "dft", "energy_above_hull_meV_per_atom": 0, "magnetic_order": "ferromagnetic", "kind_of_order_is_decided_in_this_method": false}, "notes_on_the_results": {"notes": ["Because of the f moments of Np, none of the figures below is given as a value.", "In this calculation it is an insulator. Its spins are Np 3.99 μB, with what they induce around them. Spin–orbit coupling is left out, and the functional describes the f moments of Np badly, so what follows may be far from the truth.", "The chief couplings in meV, each with the first atom's number of such neighbours: Np–Np +1.24 (2 at 4.65 Å), +1.02 (1 at 4.69 Å), −0.03 (6 at 8.08 Å).", "All of one atom's couplings add up to: Np +3.36 meV. The model fades them out between 7 and 14 Å, and each sum is of the faded ones, though the chief couplings are given whole.", "Cooled in UppASD, the model ends in another collinear order, 0.03 meV per spin below this order. That gain is 1.9% of the cooled state's energy. In that state the Np–Np pairs at 8.53 Å that are parallel in this order have a mean cosine of −1.00, and the Np–Np pairs at 10.79 Å that are parallel in this order have a mean cosine of −1.00.", "In a classical Monte Carlo (UppASD) the cooled state orders at 5.9 K, against 13 K in mean field. That state isn't the collinear order that was calculated. The Curie–Weiss temperature is +13 K for these classical spins.", "In our tests this response put near neighbours' couplings up to about 4 meV too far in favour of the order that it started from. With couplings as weak as these, that can decide whether the order is stable, and raise its temperature and its magnons' energies and speeds.", "The remaining notes are on the crystal's structure and ground state.", "The magnetic order is undecided, since the states that were compared may fill their orbitals differently."]}, "run_times": {"this_property": ["r²SCAN single point (12 atoms, 36 k-points, spin-polarised, light settings): 75 s on 4 vCPUs (Intel Xeon).", "r²SCAN single point with exchange couplings (12 atoms, 4×4×4 k-mesh, spin-polarised): 5.1 min on 32 vCPUs (Intel Xeon).", "UppASD, classical Heisenberg Monte Carlo temperature scan with the model's ground state (2 spins and 50 couplings per cell, supercells of some thousands of spins): 31 s on 16 vCPUs (AMD EPYC).", "Together these used 2.9 vCPU-hours."]}}